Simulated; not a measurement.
{"subject": "Diffusion of Nb along the Σ3 (110) twist boundary of Mo (bcc)", "series": ["Solutes and the host's own atoms diffusing along the Σ3 (110) twist boundary of Mo (bcc), in which the moving element changes", "Diffusion of Nb along grain boundaries of Mo (bcc), in which the boundary changes", "Diffusion of Nb along the Σ3 (110) twist boundary of metals, in which the host changes"], "method": "Plane-wave PAW r²SCAN, at a cutoff of 450 eV, with no spin–orbit coupling, zero-point energy, tunnelling or entropy. The periodic cell has 156 sites and one defect, 9.5 Å from its images. Its size is fixed, as are the atoms at its second boundary, 15.6 Å away on one side and 13.5 Å on the other side. The perfect crystal's cell has 128 sites, and meshes that are about as dense. A learned potential proposed the defect's forms and the hops between them, some of several atoms at once, within about 4.5 Å of the boundary. An optimiser of ours then relaxed on r²SCAN's forces the forms that might be lowest, and the forms and saddles of the lowest routes, aiming at 0.03 eV/Å, on 4 k-points and with a Gaussian smearing of 0.25 eV. Those runs had no spin. It passed by those of the host's hops that the potential, corrected by the case's DFT results, put about 0.3 eV or more under their route's top. For some lesser hop it found only a path that stays under the route's top, and no saddle. Hops in which atoms pass from site to site in a ring round the cell were left out. Each relaxed hop was traced from end to end, in steps that move no atom by more than about 1 Å, so a short one may have no points but its ends and its top. No frequencies were calculated. Each energy is a single point on 23 k-points, with a search for lower electronic states, extrapolated from a smearing of 0.15 eV. There the program solves a few k-points and interpolates to the rest, and the search's trials take a coarser mesh. The other methods are such single points on r²SCAN's deciding structures, on 23 k-points, scaled to their own volume of Mo: PBEsol (300 eV, lengths × 0.9932) and RPBE (300 eV, lengths × 1.008). Lengths, charges and moments are r²SCAN's. A route is a chain of hops that carries Nb on without end, at least partly along the named direction, and its migration barrier is its highest point over that defect's lowest form. A guest and its vacancy or extra atom travel together, within about half the cell's width, so routes on which they part are left out. Each activation energy counts from the lowest state in its own cell, so where the boundary binds the mover it can have a higher one than the crystal and still carry more. An activation energy adds the cost of forming that defect from the lowest state of Nb in the same cell, with the host's atoms taken from or given to the perfect crystal.", "known_errors": "In random cases without a gap, a second search, twice as hard and on another potential, changed the easiest direction's value by 0.03 eV on average (2% of the mean value), and by over 0.1 eV in 4 of 32, and the other direction's by 0.02 eV on average (1% of the mean value), and by over 0.1 eV in 3 of 32. In tests, mostly of metals' grain boundaries, a new search in a cell of about twice the area changed the easiest direction's value by 0.15 eV on average (8% of the mean value), and by over 0.1 eV in 7 of 12, and the other direction's by 0.13 eV on average (6% of the mean value), and by over 0.1 eV in 3 of 11. One ordered boundary or interface at 0 K isn't a real one, which is more disordered and has many routes.", "lab_check": "This sort missed its lab check, of activation energies in metals. Differences between guests in one metal were off by 0.41 eV, or 148% of their measured size. Differences between metals' self-diffusion were off by 0.50 eV, or 54% of their measured size. Most guests' measurements are of the triple product, which includes segregation, and were compared with the route's top over the guest in the perfect crystal. The median of three of our higher-energy boundaries stood for a polycrystal. Each was taken in its easiest direction, though a real polycrystal needs the harder ones too.", "clean_boundary": {"method": "r²SCAN", "crystal": "bcc", "sigma": 3, "disorientation_deg": 60.0, "energy_J_m2": 0.673, "excess_volume_A": 0.07, "work_of_separation_J_m2": 5.39, "roomiest_hole_radius_A": 1.93, "roomiest_hole_radius_in_the_bulk_A": 1.76, "repeat_in_coincidence_cells": 1, "found_by": "A search of 2,604 trials on interatomic potentials, ranked by the learned PET-MAD, varied the grains' slide, the boundary's number of atoms and its repeat, at the crystal's composition. r²SCAN relaxed the lowest candidates, and this is the lowest of those that ended soundly, or the simplest that ties with it."}, "in_the_perfect_crystal": [{"defect": "Nb on a site", "searched": {"PET-MAD": {"starts": 5, "forms": 1}, "r²SCAN": {"forms": 1}}, "forms": [{"form": "A", "Nb": {"neighbours_A": {"Mo": [2.75, 2.75, 2.75, 2.75, 2.75, 2.75, 2.75, 2.75, 3.16, 3.16, 3.16, 3.16, 3.16, 3.16]}, "next_atom_beyond_those_A": 4.46, "Voronoi_volume_A3": 15.9, "from_the_nearest_Mo_site_A": 0.0, "Bader_charge_e": 0.69}, "over_the_lowest_form_eV": {"r²SCAN": 0.0}}], "lowest_form_over_the_lowest_state_of_Nb_here_eV": {"r²SCAN": 0.0, "PBEsol": 0.0, "RPBE": 0.0}}, {"defect": "Nb in place of Mo, with one Mo vacancy", "searched": {"PET-MAD": {"starts": 25, "forms": 5, "paths": 16}, "r²SCAN": {"forms": 5, "paths": 3, "further_tops_looked_at": 1}}, "forms": [{"form": "A", "Nb": {"neighbours_A": {"Mo": [2.74, 2.74, 2.74, 2.74, 2.75, 2.75, 2.75, 2.75, 3.16, 3.16, 3.16, 3.16, 3.19, 3.19]}, "next_atom_beyond_those_A": 4.46, "Voronoi_volume_A3": 15.9, "from_the_nearest_Mo_site_A": 0.0, "Bader_charge_e": 0.67}, "emptiest_Mo_site_before_it_was_emptied": {"neighbours_A": {"Mo": [2.73, 2.73, 2.73, 2.73, 2.73, 2.73, 2.73, 2.73, 3.15, 3.15, 3.15, 3.15, 3.15, 3.15]}, "next_atom_beyond_those_A": 4.46, "Voronoi_volume_A3": 15.6}, "nearest_atom_to_that_site_now_A": 2.71, "Nb_to_that_A": 6.3, "over_the_lowest_form_eV": {"r²SCAN": 0.0}}, {"form": "B", "Nb": {"neighbours_A": {"Mo": [2.74, 2.75, 2.75, 2.75, 2.75, 2.75, 2.75, 2.77, 3.16, 3.16, 3.16, 3.16, 3.16, 3.17]}, "next_atom_beyond_those_A": 4.46, "Voronoi_volume_A3": 16.0, "from_the_nearest_Mo_site_A": 0.0, "Bader_charge_e": 0.69}, "emptiest_Mo_site_before_it_was_emptied": {"neighbours_A": {"Mo": [2.73, 2.73, 2.73, 2.73, 2.73, 2.73, 2.73, 2.73, 3.15, 3.15, 3.15, 3.15, 3.15, 3.15]}, "next_atom_beyond_those_A": 4.46, "Voronoi_volume_A3": 15.6}, "nearest_atom_to_that_site_now_A": 2.7, "Nb_to_that_A": 5.22, "over_the_lowest_form_eV": {"r²SCAN": 0.01}}, {"form": "C", "Nb": {"neighbours_A": {"Mo": [2.75, 2.75, 2.75, 2.75, 2.75, 2.75, 2.75, 2.75, 3.15, 3.15, 3.15, 3.15, 3.17, 3.17]}, "next_atom_beyond_those_A": 4.45, "Voronoi_volume_A3": 15.9, "from_the_nearest_Mo_site_A": 0.01, "Bader_charge_e": 0.69}, "emptiest_Mo_site_before_it_was_emptied": {"neighbours_A": {"Mo": [2.73, 2.73, 2.73, 2.73, 2.73, 2.73, 2.73, 2.73, 3.15, 3.15, 3.15, 3.15, 3.15, 3.15]}, "next_atom_beyond_those_A": 4.46, "Voronoi_volume_A3": 15.6}, "nearest_atom_to_that_site_now_A": 2.7, "Nb_to_that_A": 4.44, "over_the_lowest_form_eV": {"r²SCAN": 0.02}}, {"form": "D", "Nb": {"neighbours_A": {"Mo": [2.72, 2.72, 2.72, 2.76, 2.77, 2.77, 2.82, 3.11, 3.11, 3.11, 3.2, 3.2, 3.2]}, "next_atom_beyond_those_A": 4.36, "Voronoi_volume_A3": 17.7, "from_the_nearest_Mo_site_A": 0.09, "Bader_charge_e": 0.72}, "emptiest_Mo_site_before_it_was_emptied": {"neighbours_A": {"Mo": [2.73, 2.73, 2.73, 2.73, 2.73, 2.73, 2.73, 2.73, 3.15, 3.15, 3.15, 3.15, 3.15, 3.15]}, "next_atom_beyond_those_A": 4.46, "Voronoi_volume_A3": 15.6}, "nearest_atom_to_that_site_now_A": 2.64, "Nb_to_that_A": 2.64, "over_the_lowest_form_eV": {"r²SCAN": 0.03}}], "lowest_form_over_the_lowest_state_of_Nb_here_eV": {"r²SCAN": 3.05, "PBEsol": 2.96, "RPBE": 2.75}, "main_hops": [{"hop": 1, "between_forms": ["D", "D"], "atoms_that_move_A": [["Nb", 2.55]], "Nb_at_the_top": {"neighbours_A": {"Mo": [2.69, 2.69, 2.69, 2.7, 2.7, 2.7]}, "next_atom_beyond_those_A": 3.38, "Voronoi_volume_A3": 19.8, "Bader_charge_e": 0.71}, "top_over_its_two_ends_eV": {"r²SCAN": [1.14, 1.14]}, "top_over_the_lowest_form_eV": {"r²SCAN": 1.17}}, {"hop": 2, "between_forms": ["D", "C"], "atoms_that_move_A": [["Mo", 2.68]], "Mo_at_the_top": {"neighbours_A": {"Mo": [2.65, 2.66, 2.66, 2.7, 2.71, 2.71]}, "next_atom_beyond_those_A": 3.19, "Voronoi_volume_A3": 19.3, "Bader_charge_e": 0.1}, "top_over_its_two_ends_eV": {"r²SCAN": [1.36, 1.37]}, "top_over_the_lowest_form_eV": {"r²SCAN": 1.39}}], "lowest_route_in_any_direction": {"hops_in_a_repeat": 7, "repeat_A": 2.74, "highest_hop": 2, "migration_barrier_eV": {"r²SCAN": 1.39, "PBEsol": 1.29, "RPBE": 1.23}}}, {"defect": "Nb as an interstitial, or on a site beside an interstitial Mo atom", "not_calculated": "The learned potential put this defect's forms, and any routes that it found, over 1 eV above another's."}], "at_the_boundary": [{"defect": "Nb on a site", "searched": {"PET-MAD": {"starts": 28, "forms": 12}, "r²SCAN": {"forms": 7}}, "forms": [{"form": "A", "Nb": {"height_A": 1.09, "neighbours_A": {"Mo": [2.75, 2.76, 2.76, 2.77, 2.78, 2.78, 2.79, 2.82, 3.14, 3.16, 3.17, 3.18, 3.2, 3.22]}, "next_atom_beyond_those_A": 4.45, "Voronoi_volume_A3": 16.5, "from_the_nearest_Mo_site_A": 0.02, "Bader_charge_e": 0.69}, "over_the_lowest_form_eV": {"r²SCAN": 0.0}}, {"form": "B", "Nb": {"height_A": 3.4, "neighbours_A": {"Mo": [2.73, 2.73, 2.74, 2.74, 2.75, 2.75, 2.75, 2.75, 3.13, 3.14, 3.15, 3.15, 3.15, 3.15]}, "next_atom_beyond_those_A": 4.45, "Voronoi_volume_A3": 15.8, "from_the_nearest_Mo_site_A": 0.01, "Bader_charge_e": 0.71}, "over_the_lowest_form_eV": {"r²SCAN": 0.04}}, {"form": "C", "Nb": {"height_A": 1.15, "neighbours_A": {"Mo": [2.72, 2.73, 2.73, 2.75, 2.76, 2.77, 2.77, 2.83, 3.13, 3.14, 3.14, 3.17, 3.18]}, "next_atom_beyond_those_A": 3.73, "Voronoi_volume_A3": 16.3, "from_the_nearest_Mo_site_A": 0.04, "Bader_charge_e": 0.66}, "over_the_lowest_form_eV": {"r²SCAN": 0.06}}], "lowest_form_over_the_lowest_state_of_Nb_here_eV": {"r²SCAN": 0.0, "PBEsol": 0.0, "RPBE": 0.0}}, {"defect": "Nb in place of Mo, with one Mo vacancy", "searched": {"PET-MAD": {"starts": 292, "forms": 329, "paths": 1126}, "r²SCAN": {"forms": 41, "paths": 25, "further_tops_looked_at": 22}}, "forms": [{"form": "A", "Nb": {"height_A": 1.0, "neighbours_A": {"Mo": [2.72, 2.75, 2.75, 2.77, 2.79, 2.79, 2.91, 3.09, 3.09, 3.22, 3.23, 3.25]}, "next_atom_beyond_those_A": 3.56, "Voronoi_volume_A3": 18.6, "from_the_nearest_Mo_site_A": 0.23, "Bader_charge_e": 0.71}, "emptiest_Mo_site_before_it_was_emptied": {"height_A": 1.17, "neighbours_A": {"Mo": [2.7, 2.7, 2.7, 2.71, 2.73, 2.73, 2.74, 2.77, 3.13, 3.14, 3.15, 3.16, 3.22]}, "next_atom_beyond_those_A": 3.8, "Voronoi_volume_A3": 15.8}, "nearest_atom_to_that_site_now_A": 2.47, "Nb_to_that_A": 2.47, "over_the_lowest_form_eV": {"r²SCAN": 0.0}}, {"form": "B", "Nb": {"height_A": 0.96, "neighbours_A": {"Mo": [2.72, 2.75, 2.75, 2.77, 2.79, 2.79, 2.91, 3.09, 3.1, 3.22, 3.24, 3.25]}, "next_atom_beyond_those_A": 3.56, "Voronoi_volume_A3": 18.6, "from_the_nearest_Mo_site_A": 0.25, "Bader_charge_e": 0.7}, "emptiest_Mo_site_before_it_was_emptied": {"height_A": 1.19, "neighbours_A": {"Mo": [2.7, 2.71, 2.71, 2.71, 2.73, 2.73, 2.74, 2.77, 3.13, 3.14, 3.15, 3.16, 3.22]}, "next_atom_beyond_those_A": 3.79, "Voronoi_volume_A3": 15.8}, "nearest_atom_to_that_site_now_A": 2.46, "Nb_to_that_A": 2.46, "over_the_lowest_form_eV": {"r²SCAN": 0.02}}, {"form": "C", "Nb": {"height_A": 0.99, "neighbours_A": {"Mo": [2.72, 2.73, 2.74, 2.78, 2.79, 2.79, 2.92, 3.1, 3.12, 3.23, 3.24, 3.25]}, "next_atom_beyond_those_A": 3.62, "Voronoi_volume_A3": 18.6, "from_the_nearest_Mo_site_A": 0.24, "Bader_charge_e": 0.7}, "emptiest_Mo_site_before_it_was_emptied": {"height_A": 1.18, "neighbours_A": {"Mo": [2.7, 2.7, 2.7, 2.71, 2.73, 2.73, 2.75, 2.8, 3.12, 3.14, 3.14, 3.15, 3.16]}, "next_atom_beyond_those_A": 3.79, "Voronoi_volume_A3": 15.8}, "nearest_atom_to_that_site_now_A": 2.47, "Nb_to_that_A": 2.47, "over_the_lowest_form_eV": {"r²SCAN": 0.03}}, {"form": "D", "Nb": {"height_A": 0.96, "neighbours_A": {"Mo": [2.72, 2.73, 2.74, 2.78, 2.78, 2.79, 2.92, 3.1, 3.12, 3.23, 3.24, 3.25]}, "next_atom_beyond_those_A": 3.62, "Voronoi_volume_A3": 18.6, "from_the_nearest_Mo_site_A": 0.25, "Bader_charge_e": 0.7}, "emptiest_Mo_site_before_it_was_emptied": {"height_A": 1.19, "neighbours_A": {"Mo": [2.7, 2.7, 2.71, 2.71, 2.73, 2.73, 2.75, 2.8, 3.12, 3.14, 3.14, 3.15, 3.16]}, "next_atom_beyond_those_A": 3.8, "Voronoi_volume_A3": 15.8}, "nearest_atom_to_that_site_now_A": 2.45, "Nb_to_that_A": 2.45, "over_the_lowest_form_eV": {"r²SCAN": 0.04}}, {"form": "E", "Nb": {"height_A": 1.14, "neighbours_A": {"Mo": [2.68, 2.69, 2.69, 2.81, 2.82, 2.84, 2.94, 3.05, 3.08, 3.1, 3.25, 3.25]}, "next_atom_beyond_those_A": 3.61, "Voronoi_volume_A3": 18.2, "from_the_nearest_Mo_site_A": 0.21, "Bader_charge_e": 0.68}, "emptiest_Mo_site_before_it_was_emptied": {"height_A": 1.17, "neighbours_A": {"Mo": [2.7, 2.7, 2.7, 2.71, 2.73, 2.73, 2.74, 2.77, 3.13, 3.14, 3.15, 3.16, 3.22]}, "next_atom_beyond_those_A": 3.8, "Voronoi_volume_A3": 15.8}, "nearest_atom_to_that_site_now_A": 2.53, "Nb_to_that_A": 2.53, "over_the_lowest_form_eV": {"r²SCAN": 0.14}}, {"form": "F", "Nb": {"height_A": 1.17, "neighbours_A": {"Mo": [2.68, 2.69, 2.7, 2.82, 2.85, 2.9, 2.96, 3.03, 3.03, 3.04, 3.27, 3.27]}, "next_atom_beyond_those_A": 3.5, "Voronoi_volume_A3": 18.3, "from_the_nearest_Mo_site_A": 0.24, "Bader_charge_e": 0.69}, "emptiest_Mo_site_before_it_was_emptied": {"height_A": 1.19, "neighbours_A": {"Mo": [2.7, 2.7, 2.71, 2.71, 2.73, 2.73, 2.75, 2.8, 3.12, 3.14, 3.14, 3.15, 3.16]}, "next_atom_beyond_those_A": 3.8, "Voronoi_volume_A3": 15.8}, "nearest_atom_to_that_site_now_A": 2.49, "Nb_to_that_A": 2.49, "over_the_lowest_form_eV": {"r²SCAN": 0.14}}, {"form": "G", "Nb": {"height_A": 1.17, "neighbours_A": {"Mo": [2.69, 2.71, 2.74, 2.76, 2.76, 2.8, 2.87, 3.09, 3.1, 3.18, 3.19, 3.22]}, "next_atom_beyond_those_A": 3.66, "Voronoi_volume_A3": 18.1, "from_the_nearest_Mo_site_A": 0.1, "Bader_charge_e": 0.71}, "emptiest_Mo_site_before_it_was_emptied": {"height_A": 1.19, "neighbours_A": {"Mo": [2.7, 2.7, 2.71, 2.71, 2.73, 2.73, 2.75, 2.8, 3.12, 3.14, 3.14, 3.15, 3.16]}, "next_atom_beyond_those_A": 3.8, "Voronoi_volume_A3": 15.8}, "nearest_atom_to_that_site_now_A": 2.54, "Nb_to_that_A": 2.63, "over_the_lowest_form_eV": {"r²SCAN": 0.2}}, {"form": "H", "Nb": {"height_A": 1.18, "neighbours_A": {"Mo": [2.71, 2.72, 2.73, 2.76, 2.76, 2.79, 2.83, 2.85, 3.08, 3.12, 3.12, 3.18, 3.18]}, "next_atom_beyond_those_A": 3.66, "Voronoi_volume_A3": 16.3, "from_the_nearest_Mo_site_A": 0.08, "Bader_charge_e": 0.67}, "emptiest_Mo_site_before_it_was_emptied": {"height_A": 1.19, "neighbours_A": {"Mo": [2.7, 2.71, 2.71, 2.71, 2.73, 2.73, 2.74, 2.77, 3.13, 3.14, 3.15, 3.16, 3.22]}, "next_atom_beyond_those_A": 3.79, "Voronoi_volume_A3": 15.8}, "nearest_atom_to_that_site_now_A": 2.54, "Nb_to_that_A": 4.37, "over_the_lowest_form_eV": {"r²SCAN": 0.27}}, {"form": "I", "Nb": {"height_A": 1.12, "neighbours_A": {"Mo": [2.71, 2.72, 2.73, 2.75, 2.76, 2.76, 2.77, 2.79, 3.14, 3.15, 3.17, 3.17, 3.2]}, "next_atom_beyond_those_A": 3.72, "Voronoi_volume_A3": 16.2, "from_the_nearest_Mo_site_A": 0.06, "Bader_charge_e": 0.61}, "emptiest_Mo_site_before_it_was_emptied": {"height_A": 1.19, "neighbours_A": {"Mo": [2.7, 2.7, 2.71, 2.71, 2.73, 2.73, 2.75, 2.8, 3.12, 3.14, 3.14, 3.15, 3.16]}, "next_atom_beyond_those_A": 3.8, "Voronoi_volume_A3": 15.8}, "nearest_atom_to_that_site_now_A": 2.54, "Nb_to_that_A": 3.84, "over_the_lowest_form_eV": {"r²SCAN": 0.3}}, {"form": "J", "Nb": {"height_A": 1.14, "neighbours_A": {"Mo": [2.72, 2.73, 2.78, 2.81, 2.84, 2.86, 2.96, 3.0, 3.06, 3.11, 3.21, 3.29, 3.35, 3.45]}, "next_atom_beyond_those_A": 4.25, "Voronoi_volume_A3": 17.9, "from_the_nearest_Mo_site_A": 0.37, "Bader_charge_e": 0.73}, "emptiest_Mo_site_before_it_was_emptied": {"height_A": 1.19, "neighbours_A": {"Mo": [2.7, 2.71, 2.71, 2.71, 2.73, 2.73, 2.74, 2.77, 3.13, 3.14, 3.15, 3.16, 3.22]}, "next_atom_beyond_those_A": 3.79, "Voronoi_volume_A3": 15.8}, "nearest_atom_to_that_site_now_A": 1.67, "Nb_to_that_A": 2.51, "host_atoms_well_off_their_sites": 1, "over_the_lowest_form_eV": {"r²SCAN": 0.62}}], "lowest_form_over_the_lowest_state_of_Nb_here_eV": {"r²SCAN": 2.54, "PBEsol": 2.51, "RPBE": 2.3}, "main_hops": [{"hop": 1, "between_forms": ["A", "D"], "atoms_that_move_A": [["Nb", 2.23]], "Nb_at_the_top": {"height_A": 0.01, "neighbours_A": {"Mo": [2.61, 2.63, 2.84, 2.85, 2.92, 2.96, 3.12, 3.16]}, "next_atom_beyond_those_A": 3.4, "Voronoi_volume_A3": 20.4, "Bader_charge_e": 0.76}, "top_over_its_two_ends_eV": {"r²SCAN": [0.91, 0.87]}, "top_over_the_lowest_form_eV": {"r²SCAN": 0.91}}, {"hop": 2, "between_forms": ["G", "F"], "atoms_that_move_A": [["Nb", 2.39]], "Nb_at_the_top": {"height_A": 1.12, "neighbours_A": {"Mo": [2.67, 2.69, 2.71, 2.8, 2.8, 2.86, 3.0, 3.14, 3.18]}, "next_atom_beyond_those_A": 3.57, "Voronoi_volume_A3": 19.6, "Bader_charge_e": 0.69}, "top_over_its_two_ends_eV": {"r²SCAN": [0.73, 0.78]}, "top_over_the_lowest_form_eV": {"r²SCAN": 0.93}}, {"hop": 3, "between_forms": ["G", "one that isn't listed"], "atoms_that_move_A": [["Mo", 1.01], ["Mo", 0.99], ["Mo", 0.99], ["Mo", 0.94], ["Mo", 0.81]], "Mo_at_the_top": {"height_A": 1.2, "neighbours_A": {"Mo": [2.66, 2.67, 2.7, 2.73, 2.78, 2.81, 2.84, 3.12, 3.12, 3.13, 3.18], "Nb": [2.69]}, "next_atom_beyond_those_A": 3.72, "Voronoi_volume_A3": 16.2, "Bader_charge_e": -0.13}, "top_over_the_lowest_form_eV": {"r²SCAN": 1.06}}, {"hop": 4, "between_forms": ["H", "F"], "atoms_that_move_A": [["Mo", 2.57]], "Mo_at_the_top": {"height_A": 1.14, "neighbours_A": {"Mo": [2.64, 2.66, 2.69, 2.74, 2.76, 2.77, 3.09, 3.13], "Nb": [3.11]}, "next_atom_beyond_those_A": 3.54, "Voronoi_volume_A3": 19.0, "Bader_charge_e": 0.05}, "top_over_its_two_ends_eV": {"r²SCAN": [0.79, 0.92]}, "top_over_the_lowest_form_eV": {"r²SCAN": 1.06}}, {"hop": 5, "between_forms": ["one that isn't listed", "one that isn't listed"], "atoms_that_move_A": [["Mo", 1.61]], "Mo_at_the_top": {"height_A": 1.16, "neighbours_A": {"Mo": [2.63, 2.65, 2.67, 2.84, 2.84, 2.87, 2.94, 3.11], "Nb": [3.0]}, "next_atom_beyond_those_A": 3.47, "Voronoi_volume_A3": 18.9, "Bader_charge_e": 0.01}, "top_over_the_lowest_form_eV": {"r²SCAN": 1.11}}, {"hop": 6, "between_forms": ["J", "H"], "atoms_that_move_A": [["Mo", 1.59]], "Mo_at_the_top": {"height_A": 1.1, "neighbours_A": {"Mo": [2.63, 2.65, 2.67, 2.84, 2.85, 2.87, 2.95, 3.11], "Nb": [2.99]}, "next_atom_beyond_those_A": 3.48, "Voronoi_volume_A3": 18.9, "Bader_charge_e": 0.01}, "top_over_its_two_ends_eV": {"r²SCAN": [0.49, 0.85]}, "top_over_the_lowest_form_eV": {"r²SCAN": 1.12}}, {"hop": 7, "between_forms": ["one that isn't listed", "F"], "atoms_that_move_A": [["Mo", 2.4]], "Mo_at_the_top": {"height_A": 0.23, "neighbours_A": {"Mo": [2.6, 2.62, 2.78, 2.8, 2.83, 2.92, 3.25], "Nb": [3.04]}, "next_atom_beyond_those_A": 3.28, "Voronoi_volume_A3": 19.8, "Bader_charge_e": 0.1}, "top_over_the_lowest_form_eV": {"r²SCAN": 1.37}}, {"hop": 8, "between_forms": ["one that isn't listed", "one that isn't listed"], "atoms_that_move_A": [["Mo", 2.4]], "Mo_at_the_top": {"height_A": 0.21, "neighbours_A": {"Mo": [2.6, 2.61, 2.78, 2.8, 2.83, 2.93, 3.24], "Nb": [3.03]}, "next_atom_beyond_those_A": 3.28, "Voronoi_volume_A3": 19.8, "Bader_charge_e": 0.1}, "top_over_the_lowest_form_eV": {"r²SCAN": 1.4}}, {"hop": 9, "between_forms": ["one that isn't listed", "one that isn't listed"], "atoms_that_move_A": [["Mo", 2.39]], "Mo_at_the_top": {"height_A": 0.24, "neighbours_A": {"Mo": [2.59, 2.61, 2.78, 2.79, 2.8, 2.99, 3.22], "Nb": [3.1]}, "next_atom_beyond_those_A": 3.27, "Voronoi_volume_A3": 19.8, "Bader_charge_e": 0.11}, "top_over_the_lowest_form_eV": {"r²SCAN": 1.4}}, {"hop": 10, "between_forms": ["E", "I"], "atoms_that_move_A": [["Mo", 2.39]], "Mo_at_the_top": {"height_A": 0.19, "neighbours_A": {"Mo": [2.59, 2.62, 2.78, 2.79, 2.8, 2.98, 3.22], "Nb": [3.1]}, "next_atom_beyond_those_A": 3.29, "Voronoi_volume_A3": 19.8, "Bader_charge_e": 0.11}, "top_over_its_two_ends_eV": {"r²SCAN": [1.27, 1.11]}, "top_over_the_lowest_form_eV": {"r²SCAN": 1.41}}], "lowest_route_along_[1-12]": {"hops_in_a_repeat": 22, "repeat_A": {"[1-12]": 7.72, "[1-1-1]": 0.0}, "highest_hop": 10, "migration_barrier_eV": {"r²SCAN": 1.41, "PBEsol": 1.29, "RPBE": 1.24}}, "lowest_route_along_[1-1-1]": {"highest_hop": 6, "migration_barrier_eV": {"r²SCAN": 1.12, "PBEsol": 1.05, "RPBE": 1.0}}}, {"defect": "Nb as an interstitial, or on a site beside an interstitial Mo atom", "not_calculated": "The learned potential put this defect's forms, and any routes that it found, over 1 eV above another's."}], "result": {"in the perfect crystal": {"carried_in_r²SCAN_by": "Nb in place of Mo, with one Mo vacancy", "activation_energy_eV": {"r²SCAN": 4.44, "PBEsol": 4.26, "RPBE": 3.98}}, "along [1-12]": {"carried_in_r²SCAN_by": "Nb in place of Mo, with one Mo vacancy", "activation_energy_eV": {"r²SCAN": 3.95, "PBEsol": 3.8, "RPBE": 3.54}}, "along [1-1-1]": {"carried_in_r²SCAN_by": "Nb in place of Mo, with one Mo vacancy", "activation_energy_eV": {"r²SCAN": 3.65, "PBEsol": 3.56, "RPBE": 3.31}}, "segregation_energy_eV_negative_if_bound": {"r²SCAN": 0.06, "PBEsol": 0.07, "RPBE": 0.06}, "easiest_top_over_the_lowest_state_in_the_perfect_crystal_eV": {"r²SCAN": 3.71, "PBEsol": 3.63, "RPBE": 3.37}, "easiest_direction_less_the_perfect_crystal_eV": {"r²SCAN": -0.79, "PBEsol": -0.69, "RPBE": -0.68}, "agreement": "The methods agree on the sign. In r²SCAN, PBEsol and RPBE the activation energy is lower along the boundary. They span 0.11 eV, or 14% of the largest.", "with_the_segregation_energy_counted": {"about": "That difference plus the segregation energy is the change in the activation energy of the flux of Nb, while it's dilute and in equilibrium with the perfect crystal. A strongly bound one soon fills its sites, and then gains less.", "easiest_direction_less_the_perfect_crystal_eV": {"r²SCAN": -0.73, "PBEsol": -0.63, "RPBE": -0.62}, "agreement": "The methods agree on the sign. In r²SCAN, PBEsol and RPBE that flux has a lower activation energy along the boundary. They span 0.11 eV, or 15% of the largest."}, "log10_rates": {"about": "The common logarithm of (kT/h) exp(−E/kT), per second, with that activation energy as E. The prefactor is assumed, and entropies and correlation are left out, so it may be off by a few powers of ten.", "at_100_C": {"easiest direction": {"r²SCAN": -36.4, "PBEsol": -35.2, "RPBE": -31.8, "spread": 4.6}, "perfect crystal": {"r²SCAN": -47.1, "PBEsol": -44.6, "RPBE": -40.9, "spread": 6.2}}, "at_400_C": {"easiest direction": {"r²SCAN": -14.2, "PBEsol": -13.5, "RPBE": -11.6, "spread": 2.6}, "perfect crystal": {"r²SCAN": -20.1, "PBEsol": -18.7, "RPBE": -16.7, "spread": 3.4}}}}, "structures": {"of": "Nb in place of Mo, with one Mo vacancy, at the boundary, relaxed in r²SCAN", "cell_A": [[7.7178, 5.4573, 0.0], [-7.7178, 5.4573, 0.0], [-1.2939, -1.0299, 29.1011]], "boundary_at_z_A": 14.55, "symbols": "Mo Mo Mo Mo Mo Mo Mo Mo Mo Mo Mo Mo Mo Mo Mo Mo Mo Mo Mo Mo Mo Mo Mo Mo Mo Mo Mo Mo Mo Mo Mo Mo Mo Mo Mo Mo Mo Mo Mo Mo Mo Mo Mo Mo Mo Mo Mo Mo Mo Mo Mo Mo Mo Mo Mo Mo Mo Mo Mo Mo Mo Mo Mo Mo Mo Mo Mo Mo Mo Mo Mo Mo Mo Mo Mo Mo Mo Mo Mo Mo Mo Mo Mo Mo Mo Mo Mo Mo Mo Mo Mo Mo Mo Mo Mo Mo Mo Mo Mo Mo Mo Mo Mo Mo Mo Mo Mo Mo Mo Mo Mo Mo Mo Mo Mo Mo Mo Mo Mo Mo Mo Mo Mo Mo Mo Mo Mo Mo Mo Mo Mo Mo Mo Mo Mo Mo Mo Mo Mo Mo Mo Mo Mo Mo Mo Mo Mo Mo Mo Mo Mo Mo Mo Mo Nb", "lowest_form_A": [[3.86, 1.38, 0.01], [6.44, 2.28, 0.08], [1.28, 0.44, 0.08], [3.84, 1.32, 26.81], [1.29, -0.52, 26.82], [6.42, 0.38, 26.88], [3.86, 4.11, 0.01], [6.44, 5.01, 0.08], [1.28, 3.16, 0.08], [3.84, 4.05, 26.81], [1.29, 2.2, 26.82], [6.42, 3.11, 26.88], [3.86, 6.83, 0.01], [6.44, 7.74, 0.08], [1.28, 5.89, 0.08], [3.84, 6.77, 26.81], [1.29, 4.93, 26.82], [6.42, 5.84, 26.88], [3.86, 9.56, 0.01], [6.44, 10.47, 0.08], [1.28, 8.62, 0.08], [3.84, 9.5, 26.81], [1.29, 7.66, 26.82], [6.42, 8.56, 26.88], [5.15, 0.45, 2.28], [2.58, 2.28, 2.28], [0.0, 1.36, 2.29], [3.87, 1.37, 4.5], [1.3, 0.46, 4.51], [6.44, 2.28, 4.51], [5.15, 0.46, 6.74], [0.01, 1.37, 6.74], [2.59, 2.28, 6.74], [1.3, 0.46, 8.97], [6.45, 2.29, 8.98], [3.88, 1.38, 8.97], [0.02, 1.38, 11.18], [2.57, 2.26, 11.22], [5.16, 0.46, 11.18], [6.46, -0.43, 13.38], [3.91, 1.36, 13.43], [-0.08, 1.32, 15.67], [5.11, -0.53, 15.73], [6.4, 0.37, 17.93], [1.26, -0.52, 17.91], [3.83, 1.29, 17.93], [-0.02, 1.29, 20.15], [2.55, 0.38, 20.15], [5.12, -0.52, 20.15], [1.27, -0.53, 22.38], [3.84, 1.3, 22.39], [6.41, 0.38, 22.39], [2.56, 0.39, 24.6], [-0.01, 1.3, 24.61], [5.14, -0.53, 24.61], [5.15, 3.18, 2.28], [2.58, 5.01, 2.28], [0.0, 4.09, 2.29], [3.87, 4.1, 4.5], [1.3, 3.18, 4.51], [6.44, 5.01, 4.51], [5.15, 3.19, 6.74], [0.01, 4.09, 6.74], [2.59, 5.01, 6.74], [1.3, 3.19, 8.96], [6.44, 5.01, 8.96], [3.87, 4.09, 8.98], [0.02, 4.1, 11.18], [2.59, 5.01, 11.2], [5.16, 3.2, 11.19], [6.47, 2.32, 13.38], [1.29, 3.12, 13.38], [3.86, 4.08, 13.44], [-0.02, 4.04, 15.67], [5.09, 2.18, 15.72], [2.55, 3.1, 15.74], [6.41, 3.1, 17.93], [1.26, 2.19, 17.91], [3.84, 4.01, 17.94], [-0.02, 4.02, 20.15], [2.55, 3.11, 20.16], [5.12, 2.2, 20.15], [1.27, 2.2, 22.39], [3.84, 4.02, 22.38], [6.42, 3.11, 22.4], [2.56, 3.12, 24.6], [-0.02, 4.03, 24.61], [5.14, 2.2, 24.61], [5.15, 5.91, 2.28], [2.58, 7.74, 2.28], [0.0, 6.82, 2.29], [3.86, 6.82, 4.5], [1.3, 5.91, 4.51], [6.44, 7.74, 4.51], [5.16, 5.92, 6.74], [0.01, 6.83, 6.74], [2.59, 7.74, 6.74], [1.3, 5.92, 8.96], [6.45, 7.74, 8.98], [3.87, 6.83, 8.98], [0.02, 6.83, 11.18], [2.58, 7.74, 11.2], [5.16, 5.91, 11.2], [6.5, 5.06, 13.39], [1.29, 5.9, 13.4], [3.87, 6.8, 13.45], [-0.02, 6.75, 15.68], [5.11, 4.92, 15.72], [2.57, 5.82, 15.75], [6.41, 5.83, 17.93], [1.26, 4.93, 17.94], [3.84, 6.74, 17.95], [-0.02, 6.75, 20.15], [2.55, 5.84, 20.16], [5.13, 4.93, 20.16], [1.27, 4.93, 22.39], [3.84, 6.76, 22.39], [6.42, 5.84, 22.39], [2.56, 5.85, 24.6], [-0.01, 6.76, 24.62], [5.14, 4.93, 24.62], [5.15, 8.64, 2.28], [2.58, 10.46, 2.28], [0.0, 9.55, 2.29], [3.87, 9.55, 4.5], [1.3, 8.64, 4.51], [6.44, 10.47, 4.51], [5.15, 8.65, 6.74], [0.01, 9.56, 6.74], [2.58, 10.46, 6.74], [1.3, 8.64, 8.97], [6.44, 10.47, 8.97], [3.87, 9.56, 8.98], [0.04, 9.59, 11.22], [2.58, 10.48, 11.22], [5.16, 8.64, 11.2], [6.48, 7.74, 13.36], [1.3, 8.67, 13.39], [3.89, 9.54, 13.41], [-0.06, 9.46, 15.68], [5.12, 7.66, 15.74], [2.56, 8.51, 15.73], [6.41, 8.56, 17.94], [1.26, 7.66, 17.94], [3.82, 9.49, 17.92], [-0.02, 9.48, 20.14], [2.55, 8.57, 20.15], [5.12, 7.66, 20.15], [1.27, 7.66, 22.39], [3.84, 9.48, 22.38], [6.42, 8.57, 22.39], [2.56, 8.57, 24.6], [-0.01, 9.48, 24.61], [5.13, 7.66, 24.61], [2.46, 0.34, 15.55]], "top_of_the_easiest_route_A": [[3.86, 1.38, 0.01], [6.44, 2.28, 0.08], [1.28, 0.44, 0.08], [3.84, 1.32, 26.81], [1.29, -0.52, 26.82], [6.42, 0.38, 26.88], [3.86, 4.11, 0.01], [6.44, 5.01, 0.08], [1.28, 3.16, 0.08], [3.84, 4.05, 26.81], [1.29, 2.2, 26.82], [6.42, 3.11, 26.88], [3.86, 6.83, 0.01], [6.44, 7.74, 0.08], [1.28, 5.89, 0.08], [3.84, 6.77, 26.81], [1.29, 4.93, 26.82], [6.42, 5.84, 26.88], [3.86, 9.56, 0.01], [6.44, 10.47, 0.08], [1.28, 8.62, 0.08], [3.84, 9.5, 26.81], [1.29, 7.66, 26.82], [6.42, 8.56, 26.88], [5.14, 0.49, 2.28], [2.57, 2.31, 2.28], [-0.01, 1.4, 2.29], [3.84, 1.43, 4.5], [1.27, 0.52, 4.51], [6.42, 2.34, 4.51], [5.12, 0.55, 6.74], [-0.02, 1.46, 6.74], [2.55, 2.37, 6.74], [1.25, 0.58, 8.97], [6.41, 2.4, 8.97], [3.83, 1.49, 8.97], [-0.04, 1.51, 11.2], [2.53, 2.43, 11.19], [5.12, 0.61, 11.18], [6.39, -0.23, 13.44], [1.2, 0.64, 13.42], [3.81, 1.53, 13.37], [-0.16, 1.33, 15.69], [6.39, 0.25, 17.92], [1.24, -0.64, 17.92], [3.85, 1.14, 17.92], [-0.02, 1.2, 20.16], [2.54, 0.29, 20.16], [5.12, -0.62, 20.17], [1.27, -0.58, 22.39], [3.84, 1.24, 22.39], [6.41, 0.33, 22.39], [2.56, 0.36, 24.6], [-0.02, 1.27, 24.62], [5.13, -0.56, 24.61], [5.14, 3.22, 2.28], [2.57, 5.04, 2.28], [-0.01, 4.12, 2.29], [3.84, 4.16, 4.5], [1.27, 3.24, 4.51], [6.42, 5.07, 4.51], [5.12, 3.28, 6.74], [-0.02, 4.19, 6.74], [2.55, 5.1, 6.74], [1.26, 3.31, 8.98], [6.4, 5.13, 8.98], [3.83, 4.22, 8.97], [-0.04, 4.24, 11.2], [2.55, 5.17, 11.22], [5.11, 3.34, 11.18], [6.39, 2.48, 13.4], [1.23, 3.36, 13.39], [3.82, 4.25, 13.43], [0.04, 3.96, 15.71], [5.09, 2.05, 15.72], [2.54, 2.91, 15.72], [6.39, 2.99, 17.94], [1.25, 2.08, 17.93], [3.83, 3.9, 17.94], [-0.02, 3.94, 20.16], [2.56, 3.01, 20.14], [5.12, 2.11, 20.15], [1.26, 2.15, 22.39], [3.84, 3.97, 22.38], [6.41, 3.06, 22.39], [2.56, 3.09, 24.6], [-0.01, 4.0, 24.62], [5.13, 2.17, 24.61], [5.14, 5.94, 2.28], [2.57, 7.77, 2.28], [-0.01, 6.85, 2.29], [3.84, 6.88, 4.5], [1.27, 5.97, 4.51], [6.42, 7.8, 4.51], [5.12, 6.01, 6.74], [-0.02, 6.91, 6.74], [2.55, 7.82, 6.74], [1.26, 6.03, 8.98], [6.4, 7.86, 8.98], [3.83, 6.95, 8.98], [-0.03, 6.98, 11.21], [2.55, 7.88, 11.22], [5.1, 6.07, 11.22], [6.39, 5.18, 13.38], [1.26, 6.09, 13.43], [3.86, 7.01, 13.53], [-0.09, 6.65, 15.73], [5.11, 4.8, 15.74], [2.56, 5.63, 15.76], [6.37, 5.75, 17.92], [1.27, 4.82, 17.96], [3.86, 6.65, 17.91], [-0.03, 6.67, 20.15], [2.55, 5.75, 20.15], [5.12, 4.84, 20.16], [1.26, 4.87, 22.39], [3.84, 6.7, 22.38], [6.41, 5.78, 22.39], [2.56, 5.82, 24.6], [-0.02, 6.73, 24.62], [5.14, 4.9, 24.62], [5.14, 8.67, 2.28], [2.57, 10.5, 2.28], [-0.01, 9.58, 2.29], [3.84, 9.61, 4.5], [1.27, 8.7, 4.51], [6.42, 10.52, 4.51], [5.12, 8.73, 6.74], [-0.02, 9.64, 6.74], [2.56, 10.55, 6.74], [1.26, 8.76, 8.97], [6.4, 10.58, 8.98], [3.83, 9.67, 8.97], [-0.03, 9.7, 11.19], [2.53, 10.61, 11.19], [5.12, 8.79, 11.23], [6.35, 7.92, 13.48], [1.26, 8.82, 13.43], [3.81, 9.77, 13.38], [-0.1, 9.42, 15.71], [5.11, 9.47, 15.65], [2.51, 8.26, 15.69], [6.42, 8.47, 17.97], [1.24, 7.53, 17.94], [3.81, 9.32, 17.98], [-0.04, 9.4, 20.14], [2.54, 8.48, 20.15], [5.12, 7.57, 20.16], [1.26, 7.6, 22.38], [3.84, 9.43, 22.39], [6.41, 8.51, 22.39], [2.56, 8.54, 24.61], [-0.02, 9.46, 24.62], [5.14, 7.63, 24.62], [2.55, 0.11, 15.69]]}, "run_times": ["search for forms and paths on the learned potential PET-MAD, 23 runs (127 to 156 atoms): 2 to 3,672 s each on 8 vCPUs (AMD EPYC, Intel Xeon).", "search for forms and paths on the learned potential PET-MAD, 2 runs (155 to 157 atoms): 4,890 to 6,595 s each on 16 vCPUs (AMD EPYC, Intel Xeon).", "force constants on the learned potential PET-MAD, from which DFT's optimiser starts, 21 runs (155 to 156 atoms): 51 to 263 s each on 8 vCPUs (AMD EPYC, Intel Xeon).", "r²SCAN relaxations of forms, paths and saddles in the DFT code, 26 runs (155 to 156 atoms): 13 to 166 s each on one H100.", "r²SCAN single point, with a search for lower electronic states, in the DFT code, 30 runs (127 to 156 atoms): 33 to 66 s each on one H100.", "PBEsol stresses of the perfect crystal, for its lattice, in the DFT code (1 atoms): 5 s on 16 vCPUs (AMD EPYC).", "PBEsol single point, with a search for lower electronic states, in the DFT code, 13 runs (127 to 156 atoms): 22 to 34 s each on one H100.", "RPBE stresses of the perfect crystal, for its lattice, in the DFT code (1 atoms): 4 s on 16 vCPUs (AMD EPYC).", "RPBE single point, with a search for lower electronic states, in the DFT code, 12 runs (127 to 156 atoms): 16 to 29 s each on one H100.", "r²SCAN single point, with a search for lower electronic states, in the DFT code (156 atoms): 59 s on one H200.", "RPBE single point, with a search for lower electronic states, in the DFT code (156 atoms): 25 s on one H200.", "r²SCAN relaxations of forms, paths and saddles in the DFT code, 10 runs (127 to 128 atoms): 227 to 2,039 s each on 8 vCPUs (AMD EPYC, AMD EPYC 9755, Intel Xeon, Intel Xeon 6975P-C).", "r²SCAN single point, with a search for lower electronic states, in the DFT code (128 atoms): 265 s on 16 vCPUs (AMD EPYC).", "PBEsol single point, with a search for lower electronic states, in the DFT code (128 atoms): 143 s on 16 vCPUs (AMD EPYC).", "RPBE single point, with a search for lower electronic states, in the DFT code (128 atoms): 108 s on 16 vCPUs (AMD EPYC)."]}